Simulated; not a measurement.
{"formula": "RbCaBr3", "space_group": "Pnma", "property": "phonon spectrum", "method": {"name": "harmonic phonons by finite displacements in r²SCAN+rVV10", "program": "The DFT code for the forces and phonopy 4.13 for the interpolation, with our own scripts for the force constants and sums", "known_error": "In our tests of r²SCAN on insulators without moments, the highest optical frequency at Γ, without any longitudinal shift, was typically 1.3% from the measured one (91 crystals) and the entropy at 298 K 1.2% (62), with nine in ten within about 6 and 4%, but one soft polar mode was 30% too low."}, "notes": ["The force constants are from frozen waves at 8 distinct wavevectors, on a superlattice that is at least 15 Å across.", "The LO–TO splitting is from Born charges and ε∞ found by perturbation theory with r²SCAN.", "The optical frequencies at Γ are without the shift of the longitudinal modes.", "The sums over the modes are given whether or not the crystal survives to each temperature, and leave out anharmonicity and thermal expansion.", "An instability between the calculated wavevectors could be missed, as could a weak one to a uniform strain.", "The Debye temperature is that of a Debye spectrum with the same mean frequency, and can lie far from the usual one, which rests on the sound waves.", "The dispersion's lines are in the reciprocal axes of the conventional cell, and run from Γ up to the wave that doubles the primitive cell. A point with * is interpolated, which is least sure for the lowest branches, and can make a real mode imaginary. At ζ = 0 the longitudinal modes have their shift for that direction.", "Wavevectors q are in the reciprocal axes of the conventional cell.", "The remaining notes are on the crystal's structure and ground state.", "The gap of a halide in r²SCAN+rVV10 is typically 25 to 35% too narrow, by our tests."], "values": {"has_imaginary_modes": false, "highest_frequency_cm-1": 249, "optical_frequencies_at_gamma_cm-1": [32, 38, 39, 42, 43, 44, 46, 46, 48, 50, 53, 55, 56, 56, 58, 61, 61, 62, 62, 62, 64, 64, 67, 72, 76, 78, 79, 82, 86, 86, 86, 86, 87, 89, 92, 92, 94, 96, 100, 125, 125, 127, 153, 154, 161, 194, 194, 196, 196, 202, 204, 206, 206, 207, 209, 215, 221], "highest_longitudinal_frequency_at_gamma_cm-1": 249, "frequencies_at_zone_boundary_cm-1": {"q = (0, 1/2, 1/2)": [16, 16, 30, 30, 32, 32, 42, 42, 44, 44, 48, 48, 51, 51, 55, 55, 56, 56, 60, 60, 65, 65, 66, 66, 81, 81, 84, 84, 86, 86, 87, 87, 94, 94, 95, 95, 107, 107, 107, 107, 110, 110, 111, 111, 119, 119, 120, 120, 197, 197, 197, 197, 201, 201, 205, 205, 228, 228, 229, 229], "q = (0, 1/2, 0)": [22, 22, 26, 26, 39, 39, 40, 40, 42, 42, 48, 48, 49, 49, 54, 54, 59, 59, 59, 59, 61, 61, 66, 66, 73, 73, 77, 77, 83, 83, 87, 87, 89, 89, 90, 90, 93, 93, 97, 97, 110, 110, 116, 116, 125, 125, 150, 150, 194, 194, 196, 196, 204, 204, 207, 207, 213, 213, 238, 238], "q = (1/2, 0, 1/2)": [22, 22, 30, 30, 35, 35, 38, 38, 40, 40, 47, 47, 51, 51, 54, 54, 57, 57, 60, 60, 64, 64, 64, 64, 70, 70, 70, 70, 80, 80, 86, 86, 87, 87, 89, 89, 89, 89, 96, 96, 97, 97, 127, 127, 149, 149, 157, 157, 195, 195, 195, 195, 204, 204, 210, 210, 214, 214, 216, 216], "q = (0, 0, 1/2)": [23, 23, 31, 31, 32, 32, 38, 38, 45, 45, 49, 49, 49, 49, 54, 54, 57, 57, 60, 60, 63, 63, 68, 68, 71, 71, 83, 83, 83, 83, 86, 86, 89, 89, 96, 96, 98, 98, 106, 106, 108, 108, 111, 111, 118, 118, 145, 145, 197, 197, 198, 198, 205, 205, 212, 212, 216, 216, 226, 226], "q = (1/2, 1/2, 1/2)": [25, 25, 25, 25, 34, 34, 34, 34, 44, 44, 44, 44, 55, 55, 55, 55, 58, 58, 58, 58, 66, 66, 66, 66, 74, 74, 74, 74, 86, 86, 86, 86, 88, 88, 88, 88, 95, 95, 95, 95, 112, 112, 112, 112, 143, 143, 143, 143, 195, 195, 195, 195, 211, 211, 211, 211, 216, 216, 216, 216], "q = (1/2, 0, 0)": [26, 26, 33, 33, 36, 36, 39, 39, 41, 41, 46, 46, 47, 47, 52, 52, 59, 59, 60, 60, 63, 63, 71, 71, 75, 75, 79, 79, 80, 80, 86, 86, 88, 88, 94, 94, 99, 99, 108, 108, 111, 111, 112, 112, 116, 116, 145, 145, 195, 195, 197, 197, 205, 205, 213, 213, 215, 215, 229, 229], "q = (1/2, 1/2, 0)": [27, 27, 27, 27, 36, 36, 36, 36, 47, 47, 47, 47, 50, 50, 50, 50, 60, 60, 60, 60, 68, 68, 68, 68, 80, 80, 80, 80, 85, 85, 85, 85, 95, 95, 95, 95, 108, 108, 108, 108, 110, 110, 110, 110, 119, 119, 119, 119, 196, 196, 196, 196, 202, 202, 202, 202, 231, 231, 231, 231]}, "dispersion_cm-1": {"(ζ, 0, 0)": {"ζ = 0": [0, 0, 0, 32, 38, 39, 42, 43, 44, 46, 48, 48, 50, 53, 55, 56, 56, 59, 61, 61, 62, 62, 62, 64, 65, 67, 73, 76, 78, 79, 82, 85, 86, 86, 87, 87, 89, 92, 93, 96, 100, 106, 125, 125, 127, 153, 154, 161, 194, 194, 196, 202, 204, 206, 206, 207, 209, 215, 221, 242], "ζ = 1/4*": [18, 18, 30, 33, 36, 39, 41, 41, 43, 46, 47, 48, 48, 49, 51, 53, 54, 56, 56, 59, 62, 69, 69, 69, 71, 72, 75, 79, 80, 83, 84, 87, 88, 88, 88, 88, 91, 94, 95, 99, 100, 104, 121, 123, 125, 141, 148, 152, 194, 194, 199, 203, 204, 205, 206, 212, 212, 218, 218, 238], "ζ = 1/2": [26, 26, 33, 33, 36, 36, 39, 39, 41, 41, 46, 46, 47, 47, 52, 52, 59, 59, 60, 60, 63, 63, 71, 71, 75, 75, 79, 79, 80, 80, 86, 86, 88, 88, 94, 94, 99, 99, 108, 108, 111, 111, 112, 112, 116, 116, 145, 145, 195, 195, 197, 197, 205, 205, 213, 213, 215, 215, 229, 229]}, "(0, ζ, 0)": {"ζ = 0": [0, 0, 0, 32, 38, 39, 42, 43, 46, 46, 46, 48, 50, 53, 55, 56, 56, 58, 61, 61, 62, 62, 62, 65, 66, 67, 72, 76, 79, 79, 82, 85, 86, 86, 87, 89, 92, 93, 94, 96, 99, 100, 125, 125, 127, 153, 154, 161, 194, 194, 196, 196, 203, 204, 206, 207, 209, 215, 221, 249], "ζ = 1/4*": [12, 13, 24, 29, 35, 39, 39, 43, 43, 46, 47, 47, 52, 52, 53, 57, 57, 57, 59, 61, 61, 62, 65, 66, 71, 73, 76, 78, 81, 82, 84, 84, 86, 88, 89, 89, 91, 92, 94, 96, 100, 100, 124, 125, 125, 141, 152, 155, 194, 194, 196, 196, 203, 205, 206, 207, 210, 215, 227, 246], "ζ = 1/2": [22, 22, 26, 26, 39, 39, 40, 40, 42, 42, 48, 48, 49, 49, 54, 54, 59, 59, 59, 59, 61, 61, 66, 66, 73, 73, 77, 77, 83, 83, 87, 87, 89, 89, 90, 90, 93, 93, 97, 97, 110, 110, 116, 116, 125, 125, 150, 150, 194, 194, 196, 196, 204, 204, 207, 207, 213, 213, 238, 238]}, "(0, 0, ζ)": {"ζ = 0": [0, 0, 0, 32, 38, 39, 42, 43, 44, 46, 46, 48, 50, 54, 55, 56, 56, 58, 61, 61, 62, 62, 64, 65, 65, 67, 72, 76, 78, 80, 85, 85, 86, 86, 86, 87, 89, 92, 93, 94, 100, 105, 125, 125, 127, 153, 154, 161, 194, 196, 196, 202, 204, 204, 206, 206, 209, 215, 221, 239], "ζ = 1/4*": [17, 19, 23, 34, 36, 38, 39, 42, 44, 45, 45, 46, 47, 48, 53, 53, 55, 58, 60, 61, 62, 66, 67, 67, 71, 74, 77, 80, 82, 82, 86, 86, 87, 88, 89, 91, 92, 93, 95, 96, 100, 105, 120, 122, 125, 142, 148, 152, 196, 196, 200, 202, 204, 204, 208, 209, 213, 214, 219, 235], "ζ = 1/2": [23, 23, 31, 31, 32, 32, 38, 38, 45, 45, 49, 49, 49, 49, 54, 54, 57, 57, 60, 60, 63, 63, 68, 68, 71, 71, 83, 83, 83, 83, 86, 86, 89, 89, 96, 96, 98, 98, 106, 106, 108, 108, 111, 111, 118, 118, 145, 145, 197, 197, 198, 198, 205, 205, 212, 212, 216, 216, 226, 226]}}, "density_of_states": {"bin_width_cm-1": 20, "percent_of_modes": [1, 12, 20, 14, 20, 6, 5, 3, 0, 6, 10, 4, 0]}, "mean_frequency_cm-1": 100, "mean_frequency_by_element_cm-1": {"Rb": 65, "Ca": 182, "Br": 85}, "debye_temperature_of_the_mean_frequency_K": 193, "widest_gap_cm-1": 33, "branch_groups": [{"branches": 48, "range_cm-1": [0, 161], "kinetic_energy_percent": {"Br": 70, "Rb": 25}}, {"branches": 12, "range_cm-1": [194, 249], "kinetic_energy_percent": {"Ca": 78, "Br": 21}}], "zero_point_energy_meV_per_atom": 18.7, "vibrational_free_energy_meV_per_atom": {"50 K": 17, "100 K": 8, "200 K": -25, "298 K": -69, "600 K": -250, "1000 K": -548}, "vibrational_entropy_J_per_K_mol_atoms": {"50 K": 10.8, "100 K": 23.0, "200 K": 38.5, "298 K": 48.0, "600 K": 65.2, "1000 K": 77.9}, "isochoric_heat_capacity_J_per_K_mol_atoms": {"50 K": 14.3, "100 K": 20.5, "200 K": 23.6, "298 K": 24.3, "600 K": 24.8, "1000 K": 24.9}, "isochoric_specific_heat_at_298_K_J_per_g_K": 0.333, "mean_on_site_force_constant_N_per_m": {"Rb": 25, "Ca": 85, "Br": 44}, "rms_displacement_along_one_axis_at_298_K_Å": {"Rb": 0.193, "Ca": 0.13, "Br": 0.177}, "rms_displacement_along_one_axis_at_0_K_Å": {"Rb": 0.061, "Ca": 0.054, "Br": 0.058}, "rms_displacement_by_axis_at_298_K_Å": {"Rb": {"a": 0.184, "b": 0.185, "c": 0.209}, "Ca": {"a": 0.125, "b": 0.129, "c": 0.136}, "Br": {"a": 0.174, "b": 0.175, "c": 0.182}}}, "structure": {"cell": {"a": 8.028, "b": 11.119, "c": 7.648}, "sites": [["Rb", "4c", 0.0708, 0.25, 0.477], ["Ca", "4a", 0, 0, 0], ["Br", "4c", 0.4865, 0.25, 0.5843], ["Br", "8d", 0.1984, 0.5424, 0.6938]], "relaxed_in": "r²SCAN+rVV10", "starting_structure": "a calculated one from the Materials Cloud three-dimensional crystals database, as copied in the data set Massive Atomic Diversity"}, "ground_state": {"method": "r²SCAN+rVV10", "program": "dft", "energy_above_hull_meV_per_atom": 6, "magnetic_order": "none"}, "notes_on_the_results": {"notes": ["The zone's boundary is listed only where a wave doubles the cell. The softest mode there has 68% of its kinetic energy on Br and 29% on Rb. Br moves furthest.", "The remaining notes are on the crystal's structure and ground state.", "The crystal lies 6 meV per atom above another structure of this formula, one built by analogy with a form of KCaBr₃, in space group Cmcm."]}, "run_times": {"this_property": ["r²SCAN+rVV10 single point (20 atoms, 16 k-points): 24 s on 4 vCPUs (AMD EPYC).", "r²SCAN+rVV10 single point, 80 runs: from 8 s (20 atoms, 16 k-points) to 28 s (40 atoms, 2×2×2 k-mesh) on 16 vCPUs (AMD EPYC), summing to 20 min.", "r²SCAN DFPT permittivity and Born charges with their ground state (20 atoms, 18 k-points, further k-points of its own for the field's response): 18 s on 16 vCPUs (AMD EPYC).", "phonopy, phonon spectrum and thermal properties from given force constants (20 atoms): 2 s on 4 vCPUs (AMD EPYC).", "phonopy, phonon density of states from given force constants (20 atoms): 1 s on 4 vCPUs (AMD EPYC).", "phonopy, phonon dispersion from given force constants (20 atoms): 1 s on 4 vCPUs (AMD EPYC).", "Together these used 5.5 vCPU-hours."]}}